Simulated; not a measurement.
{"formula": "KZn4(BO3)3", "space_group": "P2/c", "property": "the gap and the moments in a hybrid functional", "method": {"name": "a hybrid functional, starting from the crystal as relaxed in r²SCAN", "program": "dft", "settings": {"hybrid": "PBE0"}, "run_in": "PBE0", "as_run": ["The DFT code calculated the crystal as relaxed in r²SCAN, with no atom moved, in PBE0, which has 25% exact exchange at every range, with the rest of exchange and correlation from PBE."], "in_general": "Bands and any moments are made self-consistent in the hybrid from the ground state's magnetic order, with atoms held and without spin–orbit coupling. The less a crystal screens, the more exact exchange it needs. In our tests against 125 nonmagnetic solids' measured gaps, HSE06 was mostly nearer where PBE0 gave under 5 eV, which averaged 0.5 too wide. PBE0 was nearer above. Beyond 6.5 eV both fell short. The DFT code gives the levels and the moments, and our own scripts find the band edges among them."}, "notes": ["The DFT code calculated the crystal as relaxed in r²SCAN, with no atom moved, in PBE0, which has 25% exact exchange at every range, with the rest of exchange and correlation from PBE."], "values": {"band_gap_by_PBE0_in_eV": 5.5}, "structure": {"cell": {"a": 6.891, "b": 4.99, "c": 12.508, "beta": 92.81}, "sites": [["K", "2e", 0, 0.2012, 0.25], ["Zn", "4g", 0.208, 0.337, 0.5601], ["Zn", "4g", 0.4881, 0.1515, 0.1231], ["B", "2f", 0.5, 0.6557, 0.25], ["B", "4g", 0.1868, 0.1507, 0.9502], ["O", "2f", 0.5, 0.3793, 0.25], ["O", "4g", 0.039, 0.2497, 0.8882], ["O", "4g", 0.2576, 0.1091, 0.4337], ["O", "4g", 0.2742, 0.2943, 0.0347], ["O", "4g", 0.4072, 0.2066, 0.6674]], "relaxed_in": "r²SCAN", "starting_structure": "a measured one from the Crystallography Open Database"}, "notes_on_the_results": {"notes": ["Band gap (PBE0): 5.50 eV, indirect, from the zone-boundary point k = (0.5, 0.5, 0) to Γ. The least direct gap is 5.53 eV, at Γ. r²SCAN's own gap is 3.43 eV, from the zone-boundary point k = (0.5, 0.5, −0.5) to Γ, and its least direct gap is 3.45 eV. Here k is in the reciprocal axes of the conventional cell."]}, "run_times": {"this_calculation": ["PBE0 single point with band energies (34 atoms, 18 k-points, bands at 6 k-points): 70 s on 16 vCPUs (Intel Xeon)."]}}